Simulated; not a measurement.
{"formula": "HfRu5Ga4", "space_group": "P4/mmm", "property": "Mössbauer parameters", "of": {"nucleus": "99Ru"}, "method": {"name": "r²SCAN", "program": "dft", "known_error": "In our tests its isomer shifts missed 11 measured ones by 0.06 mm/s on average, of a range of 1.9."}, "notes": ["The parameters are for atoms at rest. Velocities are for the γ ray of 89.4 keV. The coupling is eQVzz, for the excited level's tabulated quadrupole moment Q of +231 mb (Stone, IAEA, INDC(NDS)-0833, 2021). A site's number counts its element's sites in the structure's order.", "The hyperfine field rests on the calculated magnetic order, leaves out its orbital and dipolar parts, which can be as large, and isn't given as a value. In our tests on two oxides, with parallel spins, it was 0.9 and 2.9 times the measured one.", "The isomer shift is against Ru metal, from the density at the nucleus by a straight line that is fitted to the measured shifts of 11 sites. Four of those are complex ions, which we calculated in salts of our own choice. We haven't compared this nucleus's calculated couplings with measured ones.", "Spin–orbit coupling is left out, which can move the gradients at and beside Hf. In our tests it moved some heavy elements' by next to nothing, and Bi's in Bi₂Se₃ by over half.", "The gradients are those of the magnetic state, whose order, uneven filling of the orbitals or slight distortion can give a site a gradient or an asymmetry that the structure's symmetry forbids.", "The remaining notes are on the crystal's structure and ground state.", "The magnetic orders were compared without spin–orbit coupling, which is strong on Ru, and can change which is lowest."], "caution": "The crystal's structure or ground state is in some doubt; see the notes after the results.", "structure": {"cell": {"a": 3.08, "c": 14.961}, "sites": [["Hf", "1a", 0, 0, 0], ["Ru", "1d", 0.5, 0.5, 0.5], ["Ru", "2h", 0.5, 0.5, 0.1095], ["Ru", "2h", 0.5, 0.5, 0.3043], ["Ga", "2g", 0, 0, 0.2066], ["Ga", "2g", 0, 0, 0.4017]], "relaxed_in": "r²SCAN", "starting_structure": "a calculated one from the Alexandria database"}, "values": {"sites": {"Ru1": {"isomer_shift_mm_per_s": -0.61, "quadrupole_coupling_mm_per_s": -0.19, "Vzz_1e21_V_per_m2": -2.48, "asymmetry": 0, "Vzz_axis": "along c (towards a neighbouring Ru)", "contact_hyperfine_field_T": null}, "Ru2": {"isomer_shift_mm_per_s": -0.35, "quadrupole_coupling_mm_per_s": -0.03, "Vzz_1e21_V_per_m2": -0.36, "asymmetry": 0, "Vzz_axis": "along c (towards a neighbouring Ru)", "contact_hyperfine_field_T": null}, "Ru3": {"isomer_shift_mm_per_s": -0.6, "quadrupole_coupling_mm_per_s": -0.19, "Vzz_1e21_V_per_m2": -2.48, "asymmetry": 0, "Vzz_axis": "along c (towards a neighbouring Ru)", "contact_hyperfine_field_T": null}}, "mean_isomer_shift_mm_per_s": -0.5}, "ground_state": {"method": "r²SCAN", "program": "dft", "energy_above_hull_meV_per_atom": 55, "magnetic_order": "ferromagnetic", "kind_of_order_is_decided_in_this_method": false}, "notes_on_the_results": {"notes": ["At Ru1 the calculation gives a contact hyperfine field of −6.9 T, counted as positive along the crystal's net spin moment.", "At Ru2 the calculation gives a contact hyperfine field of −0.6 T, counted as positive along the crystal's net spin moment.", "At Ru3 the calculation gives a contact hyperfine field of −4.1 T, counted as positive along the crystal's net spin moment.", "By Löwdin's projections, Ru1's d orbitals hold 7.51 electrons, and dxy + dx²−y² − (dxz + dyz)/2 − dz² is 0.00, with z along the axis of Vzz; Ru2's d orbitals hold 7.48 electrons, and dxy + dx²−y² − (dxz + dyz)/2 − dz² is −0.01, with z along the axis of Vzz; Ru3's d orbitals hold 7.51 electrons, and dxy + dx²−y² − (dxz + dyz)/2 − dz² is +0.01, with z along the axis of Vzz. These counts move charge from anions to cations, so they compare only between sites with like neighbours, and to about 0.03 electron. A positive imbalance makes Vzz more positive, but uneven p orbitals, which aren't counted, often outweigh it.", "The remaining notes are on the crystal's structure and ground state.", "The magnetic order is undecided, since the lowest states are too close to rank with confidence. DFT often gives a metal weak moments that the real one lacks, so this one's may not be real."]}, "run_times": {"this_property": ["r²SCAN single point with electric field gradients, 2 runs (10 atoms, spin-polarised): 60 s (1,350 k-points) and 71 s (2,704 k-points) on 16 vCPUs (AMD EPYC).", "r²SCAN single point (10 atoms, 676 k-points, spin-polarised): 36 s on 16 vCPUs (AMD EPYC).", "Together these used 45 vCPU-minutes."]}}